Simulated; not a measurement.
{"formula": "Bi4Ge3O12", "space_group": "I-43d", "property": "the electronic and static permittivities, Born charges and optical vibrations at Γ", "method": {"name": "the dielectric response, starting from the crystal as relaxed in LDA", "program": "our DFT code", "run_in": "LDA", "as_run": ["Our DFT code calculated the response to a field and the vibrations at Γ by perturbation theory in LDA, for the relaxed crystal."], "by_quantity": ["birefringence: LDA, of the electrons alone, at long wavelengths; in size", "refractive index: LDA, of the electrons alone, at long wavelengths"], "in_general": "Perturbation theory gives the electronic permittivity and, except in most magnets, the Born charges. Where it can't take the ground state's functional, another stands in. Harmonic vibrations give the ions' part. Against measurements, r²SCAN's electronic permittivity was typically 5% off (HSE06's 2%), at worst 31% high or 66% low, and the top frequency 3%. Across 120 crystals, r²SCAN's static permittivity was typically 4% off below 20, and 21% above. Our DFT code gives the electrons' response and force constants. A repeat uses VASP. Our own scripts take slopes where runs give only forces or Berry phases, impose symmetry and sum rules, find the modes, and apply Gonze and Lee's formulas."}, "notes": ["Our DFT code calculated the response to a field and the vibrations at Γ by perturbation theory in LDA, for the relaxed crystal."], "values": {"electronic_permittivity": 4.7, "static_permittivity": 16.2, "refractive_index": 2.167, "birefringence": 0, "lowest_optical_vibration_at_Γ_in_cm⁻¹": 50, "highest_vibration_at_Γ_without_the_longitudinal_shift_in_cm⁻¹": 800, "highest_vibration_at_Γ_with_the_longitudinal_shift_in_cm⁻¹": 800}, "structure": {"cell": {"a": 10.359}, "sites": [["Bi", "16c", 0.0831, 0.0831, 0.0831], ["Ge", "12a", 0.375, 0, 0.25], ["O", "48e", 0.0396, 0.1258, 0.6766]], "relaxed_in": "LDA", "starting_structure": "a measured one from the Crystallography Open Database"}, "notes_on_the_results": {"notes": ["Electronic permittivity ε∞, with the ions held: 4.70. Well below the gap and above the vibrations, the mean gives a refractive index of 2.167.", "Born charges in e, as means over directions: Bi +4.35 (principal values +3.64, +4.70 and +4.70), Ge +3.69 (principal values +3.26, +3.90 and +3.90), O −2.37 (principal values −3.42, −2.54 and −1.15).", "Static permittivity, with the ions free and the cell held: 16.2. Of the 11.5 that the ions add to the mean, 4.16 comes from the vibration at 153 cm⁻¹ (kinetic energy 43% O, 31% Ge and 26% Bi), 2.35 from that at 178 cm⁻¹ (57% O and 33% Ge) and 1.85 from that at 355 cm⁻¹ (71% O and 27% Ge). The lowest vibration that adds 0.1 or more is at 68 cm⁻¹ (88% Bi), and adds 0.72. The polar vibrations' mean frequency, weighted by what each adds and taken over inverse squares, is 160 cm⁻¹.", "Optical vibrations at Γ, without the longitudinal shift, run from 50 to 800 cm⁻¹, and number 111. The lowest one's kinetic energy is 75% Bi and 21% O, and the highest one's 100% O. With the field that a long polar wave brings, the polar vibrations reach 796 cm⁻¹ at most, so the highest frequency is still the 800 of one that isn't polar."]}, "run_times": {"this_calculation": ["Our DFT code, LDA DFPT Γ-point phonons, permittivity and Born charges with their ground state (38 atoms, 3×3×3 k-mesh, 4×4×4 k-mesh for the field's response in a reduced basis): 5.1 min on 16 vCPUs (AMD EPYC)."]}}